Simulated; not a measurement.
{"formula": "Ni3Zn2In", "space_group": "P4/mmm", "property": "Bader charges", "method": {"name": "r²SCAN, with Bader's analysis of the density", "program": "our DFT code", "known_error": "In our tests on over 100 crystals, our DFT code's and VASP's mean charges of an element differed by 0.01 e in the median, and by about 0.3 e at most, in perchlorates, where our DFT code's match a calculation with all the electrons."}, "notes": ["Sites are numbered by element in the order of the structure's list, and are given only where an element's atoms differ by 0.05 e or more.", "A Bader charge is not an oxidation state: in a salt it's usually smaller, and in an alloy it also counts how the atoms share the space.", "Our own script averages the atoms' charges, and gives any maximum of the density on a bond between two like atoms of a non-metal or metalloid to those atoms.", "Electrons between the atoms, as in an electride, count as an atom's unless the density has a maximum there."], "structure": {"cell": {"a": 2.907, "c": 9.057}, "sites": [["Ni", "1a", 0, 0, 0], ["Ni", "2g", 0, 0, 0.3063], ["Zn", "2h", 0.5, 0.5, 0.1537], ["In", "1d", 0.5, 0.5, 0.5]], "relaxed_in": "r²SCAN", "starting_structure": "a calculated one from the Alexandria database"}, "values": {"mean_charges_e": {"Ni": -0.27, "Zn": 0.23, "In": 0.35}, "charges_of_unlike_sites_e": {"Ni1": -0.22, "Ni2": -0.29}, "mean_basin_volumes_Å3": {"Ni": 12.6, "Zn": 11.4, "In": 15.9}}, "ground_state": {"method": "r²SCAN", "program": "our DFT code", "energy_above_hull_meV_per_atom": 64, "magnetic_order": "none"}, "run_times": {"this_property": ["Our DFT code, r²SCAN single point with Bader charges (6 atoms, 1,152 k-points): 19 s on 4 vCPUs (AMD EPYC)."]}}